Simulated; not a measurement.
{"reaction": "Rh(Me-amd)(C2H4)2 + H2 → RhH(C2H4)2 + HMe-amd", "what": "Exchange of Me-amd in (N,N'-dimethylacetamidinato)bis(ethylene)rhodium with H2, in the gas", "ligands": {"Me-amd": "N,N'-dimethylacetamidinato", "C2H4": "ethylene"}, "about": "Each species is calculated as one uncharged molecule in vacuum, in its lowest form found, whatever its form in a real solid, liquid or vapour. Molecules are chosen to fill series, and some have never been made.", "series": ["Exchange of X in Rh(C2H4)2X with H2, in the gas"], "method": {"program": "The DFT code, in Gaussian basis sets, with all electrons and scalar relativity (X2C).", "structures": "Shapes, conformers and spins were searched with the learned potential OrbMol-v2. The lowest few of each spin were then relaxed in PBE0-D3(BJ), which also gave the harmonic vibrations. That used x2c-TZVPPall on C and H, and the energies' basis on other atoms.", "energies": "Single points on those structures, each with a search for lower electronic states, in x2c-TZVPPall (quadruple zeta from K on) with added diffuse functions, and with no counterpoise correction. Open shells are unrestricted, and so is a singlet where that lowers it. Each species has the spin that is lowest in ωB97M-V, which is the main method. ωB97M(2) is a double hybrid. Its second-order term can fail badly for a partly filled d shell, above all in the first row.", "CCSD(T)": "On restricted Hartree–Fock orbitals, in x2c-TZVPPall, plus MP2's change on going to x2c-QZVPPall with added diffuse functions. Hf to Hg instead have cc-pwCVTZ-PP and cc-pwCVQZ-PP, with core potentials. The valence is correlated, with any shells just under it, and the rest is frozen. It isn't extrapolated to a complete basis.", "thermal_terms": "An ideal gas at 1 bar, of rigid rotors with PBE0-D3(BJ)'s unscaled harmonic vibrations. The entropy of modes under about 100 cm⁻¹ is damped by Grimme's formula. Only one conformer counts, so entropies and free energies of floppy molecules are rough. All the methods share these terms, and the spin–orbit shift.", "charges_and_bond_orders": "Intrinsic charges and spin populations come from the DFT code's own form of intrinsic atomic orbitals, and bond orders are Wiberg–Mayer indices in similar orbitals.", "spin_orbit_coupling": "Its shift is that of self-consistent two-component PBE0, in a triple-zeta basis with spin–orbit core potentials on heavy atoms. A light degenerate radical has its first-order lowering instead, and a free F, Cl or Br atom has its hydride's shift plus that lowering (an atom's from the DFT code's built-in PBE atom)."}, "check_against_measurements": "This reaction counts as unchecked, as the check had too few cases like it. On 30 measured exchange enthalpies (nearly all the mean, per ligand, of replacing all of a centre's halides, methyls or hydrides with HF or water), ωB97M-V is off by a mean of 5 kJ/mol (11%), and passes the marks that were set beforehand.", "check_of_the_search": "Of 139 random reactions that were searched again, with 2.5 times the effort and other random starts, 0 of 263 species and 2 of 32 saddles came out over 4 kJ/mol lower. The largest fall in a barrier was 41 kJ/mol (13%). The reaction enthalpies moved by a mean of 0.1 kJ/mol (0.04%). That leaves out 1 whose repeat hadn't ended.", "products_less_reactants": {"enthalpy_at_298_K_kJ_per_mol": {"ωB97M-V": 86.3, "PBE0-D3(BJ)": 81.7, "r²SCAN-D4": 94.9, "ωB97M(2)": 112.0, "CCSD(T)": 105.6}, "agreement": "The 5 values agree on its sign. They span 30 kJ/mol, or 35% of ωB97M-V's.", "its_parts_kJ_per_mol": {"ωB97M-V electronic energy": 74.8, "spin–orbit shift": -0.1, "PBE0-D3(BJ) zero-point energy": 17.4, "heating to 298 K": -5.8}, "PBE0-D3(BJ)_entropy_at_298_K_J_per_mol_K": 70, "ωB97M-V_Gibbs_energy_at_1_bar_kJ_per_mol": {"298 K": 66, "500 K": 50, "700 K": 36}, "D3(BJ)_dispersion's_part_of_PBE0's_value_kJ_per_mol": 20.2}, "barrier": {"path": "One step, in the reactant's spin, in which one molecule of the co-reactant binds to the centre, and passes a hydrogen to the leaving ligand's donor atom. No other mechanism was searched, and one may be faster. Oxidative addition followed by reductive elimination, a common path on a centre with d electrons to spare, wasn't searched.", "search": "It's the lowest found in 32 tries with the learned potential OrbMol-v2, refined in PBE0-D3(BJ). It was followed downhill to both sides in PBE0-D3(BJ) too. ", "check_against_measurements": "This kind of step is unchecked, as the check had no such case. A check on 9 measured activation energies (of β-hydride elimination from alkyls of B, Al and Ga, and of the decay of SiH4, Si2H6 and GeH4) missed its marks, as only 5 gave a saddle in PBE0. With ωB97M-V added for such saddles, 9 of the same cases give one, and ωB97M-V is off by a mean of 10 kJ/mol (6.3%), and most on Si2H6, whose saddle lies under its products. Its changes between like molecules are 83% off, and too few are clear for a verdict.", "notes": ["In enthalpy the saddle lies below the separate products, so parting those takes more than this barrier."], "from_the_separate_reactants_to_the_saddle_without_tunnelling": {"enthalpy_at_298_K_kJ_per_mol": {"ωB97M-V": 70.8, "PBE0-D3(BJ)": 57.0, "r²SCAN-D4": 59.2, "ωB97M(2)": 73.3, "CCSD(T)": 72.6}, "agreement": "The 5 values agree on its sign. They span 16 kJ/mol, or 23% of ωB97M-V's.", "its_parts_kJ_per_mol": {"ωB97M-V electronic energy": 63.6, "spin–orbit shift": 0.0, "PBE0-D3(BJ) zero-point energy": 16.4, "heating to 298 K": -9.3}, "PBE0-D3(BJ)_entropy_at_298_K_J_per_mol_K": -136, "ωB97M-V_Gibbs_energy_at_1_bar_kJ_per_mol": {"298 K": 111, "500 K": 139, "700 K": 166}, "D3(BJ)_dispersion's_part_of_PBE0's_value_kJ_per_mol": -5.5}, "saddle_in_PBE0-D3(BJ)": {"imaginary_wavenumber_cm⁻¹": 349, "breaking": [{"bond": "H–H", "length_Å": 0.862, "order": 0.62}, {"bond": "Rh–N", "length_Å": 2.745, "order": 0.06}], "forming": [{"bond": "N–H", "length_Å": 1.648, "order": 0.18}, {"bond": "Rh–H", "length_Å": 1.812, "order": 0.18}], "moving_hydrogen's_intrinsic_charge_e": 0.1, "centre's_intrinsic_charge_e": 0.64, "atoms_Å": "Rh 0.000 0.000 0.000; C -1.819 0.622 -3.644; N -1.375 0.674 -2.277; C -1.953 1.449 -1.395; C -3.063 2.405 -1.721; N -1.516 1.357 -0.137; C -2.069 2.212 0.877; H -2.889 0.405 -3.761; H -1.273 -0.171 -4.158; H -1.608 1.553 -4.185; H -3.341 2.357 -2.771; H -2.760 3.429 -1.494; H -3.947 2.193 -1.116; H -3.131 2.008 1.063; H -1.977 3.279 0.638; H -1.547 2.050 1.819; C 1.859 -0.945 -0.376; C 1.024 -1.882 0.217; H 2.006 -0.936 -1.451; H 2.655 -0.484 0.197; H 1.130 -2.139 1.263; H 0.528 -2.633 -0.384; C 0.640 0.495 1.911; C 1.099 1.477 1.022; H -0.223 0.667 2.546; H 1.335 -0.239 2.307; H 2.141 1.508 0.731; H 0.580 2.423 0.938; H -1.115 -1.241 -0.706; H -1.154 -0.673 -1.354"}}, "rates": {"method": "Transition-state theory for this one path, with no tunnelling or recrossing, for a free precursor molecule in 100 Pa of the co-reactant. It's capped where the step or its reverse would outrun the collisions of hard spheres 5 Å across. Oxidative addition followed by reductive elimination, a common path on a centre with d electrons to spare, wasn't searched. It's the forward rate alone, in the high-pressure limit, so a small molecule at a reactor's pressure can be far slower, and a surface far faster. The rates aren't checked against measurements, and an error of 10 kJ/mol changes one 8-fold at 300 °C. The methods share their entropies, whose error can be tenfold too, and isn't in the spread.", "200 °C": {"log10_of_the_rate_per_s": {"ωB97M-V": -4.9, "PBE0-D3(BJ)": -3.4, "r²SCAN-D4": -3.6, "ωB97M(2)": -5.2, "CCSD(T)": -5.1}, "spread_across_methods_in_powers_of_ten": 1.8, "in_ωB97M-V": {"set_by": "the saddle", "ΔH_kJ_per_mol": 68, "log10_of_the_prefactor_of_exp(−ΔH/RT)_per_s": 2.6}}, "300 °C": {"log10_of_the_rate_per_s": {"ωB97M-V": -3.5, "PBE0-D3(BJ)": -2.2, "r²SCAN-D4": -2.4, "ωB97M(2)": -3.7, "CCSD(T)": -3.6}, "spread_across_methods_in_powers_of_ten": 1.5, "in_ωB97M-V": {"set_by": "the saddle", "ΔH_kJ_per_mol": 67, "log10_of_the_prefactor_of_exp(−ΔH/RT)_per_s": 2.6}}, "400 °C": {"log10_of_the_rate_per_s": {"ωB97M-V": -2.5, "PBE0-D3(BJ)": -1.4, "r²SCAN-D4": -1.6, "ωB97M(2)": -2.7, "CCSD(T)": -2.6}, "spread_across_methods_in_powers_of_ten": 1.3, "in_ωB97M-V": {"set_by": "the saddle", "ΔH_kJ_per_mol": 66, "log10_of_the_prefactor_of_exp(−ΔH/RT)_per_s": 2.6}}}, "species": [{"species": "Rh(Me-amd)(C2H4)2", "name": "(N,N'-dimethylacetamidinato)bis(ethylene)rhodium", "formula": "C8H17N2Rh", "spin": "singlet", "spins_tried": ["singlet", "triplet"], "starts_relaxed": {"by the learned potential": 38, "by DFT, until clearly higher": 3}, "in_PBE0-D3(BJ)": {"bonds_to_the_centre": [{"ligand": "Me-amd", "count": 1, "binds": "by 2 of its 2 possible donor atoms", "distances_Å": {"Rh–N": [2.068, 2.068]}, "sum_of_those_bonds'_orders": 0.83, "ligand's_intrinsic_charge_e": -0.35}, {"ligand": "C2H4", "count": 2, "binds": "by 2 of its 2 possible donor atoms", "distances_Å": {"Rh–C": [2.105, 2.109]}, "sum_of_those_bonds'_orders": 1.06, "ligand's_intrinsic_charge_e": -0.15}], "angles_degrees": {"C2H4–Rh–C2H4": [97], "C2H4–Rh–N": [99, 100, 164], "N–Rh–N": [64]}, "centre's_charge_e": {"intrinsic": 0.65, "Bader": 0.64}, "dipole_moment_D": 2.42, "highest_filled_level_eV": -5.7, "orbital_gap_eV": 4.93, "zero_point_energy_kJ_per_mol": 629.8, "entropy_at_298_K_J_per_mol_K": 508, "strongest_harmonic_infrared_bands_[cm⁻¹,km/mol]": [[1245, 86], [1427, 94], [1551, 80], [1568, 205], [2989, 199]], "atoms_Å": "Rh 0.000 0.000 0.000; C -1.292 -0.235 -2.973; N -1.364 -0.029 -1.554; C -1.927 1.056 -1.034; C -2.671 2.074 -1.835; N -1.699 1.147 0.271; C -2.031 2.324 1.023; H -2.286 -0.366 -3.414; H -0.734 -1.152 -3.169; H -0.790 0.579 -3.512; H -1.969 2.785 -2.280; H -3.367 2.635 -1.214; H -3.220 1.601 -2.649; H -3.114 2.487 1.063; H -1.567 3.241 0.635; H -1.692 2.194 2.051; C 1.705 -0.679 -1.032; C 1.047 -1.769 -0.470; H 1.563 -0.429 -2.080; H 2.634 -0.320 -0.605; H 1.454 -2.267 0.403; H 0.370 -2.375 -1.063; C 0.614 -0.173 2.011; C 1.243 0.922 1.426; H -0.278 -0.044 2.616; H 1.168 -1.083 2.210; H 2.295 0.877 1.168; H 0.858 1.926 1.579"}}, {"species": "H2", "name": "hydrogen", "formula": "H2", "smiles": "[H][H]", "spin": "singlet"}, {"species": "RhH(C2H4)2", "name": "bis(ethylene)hydridorhodium", "formula": "C4H9Rh", "spin": "singlet", "spins_tried": ["singlet", "triplet"], "starts_relaxed": {"by the learned potential": 38, "by DFT, until clearly higher": 3}, "in_PBE0-D3(BJ)": {"bonds_to_the_centre": [{"ligand": "H", "count": 1, "distances_Å": {"Rh–H": 1.5}, "bond_order": 0.91, "relaxed_force_constant_N_per_m": 308, "ligand's_intrinsic_charge_e": 0.0}, {"ligand": "C2H4", "count": 2, "binds": "by 2 of its 2 possible donor atoms", "distances_Å": {"Rh–C": [2.105, 2.126]}, "sum_of_those_bonds'_orders": 1.03, "ligand's_intrinsic_charge_e": -0.21}], "angles_degrees": {"C2H4–Rh–C2H4": [140], "C2H4–Rh–H": [90]}, "centre's_charge_e": {"intrinsic": 0.42, "Bader": 0.34}, "dipole_moment_D": 0.97, "highest_filled_level_eV": -6.51, "orbital_gap_eV": 4.97, "zero_point_energy_kJ_per_mol": 301.0, "entropy_at_298_K_J_per_mol_K": 348, "strongest_harmonic_infrared_bands_[cm⁻¹,km/mol]": [[368, 41], [456, 25], [1242, 88], [2293, 39], [3109, 29]], "atoms_Å": "Rh 0.000 0.000 0.000; H -1.224 0.590 -0.636; C 0.678 -0.703 -1.889; C 1.114 0.609 -1.679; H 1.371 -1.530 -1.757; H -0.150 -0.901 -2.561; H 0.630 1.443 -2.175; H 2.137 0.807 -1.368; C 0.136 1.709 1.222; C -0.593 0.731 1.906; H 1.181 1.887 1.464; H -0.363 2.551 0.754; H -0.117 0.157 2.697; H -1.673 0.809 1.983"}}, {"species": "HMe-amd", "name": "N,N'-dimethylacetamidine", "formula": "C4H10N2", "smiles": "CN=C(C)NC", "spin": "singlet"}], "run_times": ["search over shapes, conformers and spins, with the learned potential OrbMol-v2, 4 runs (2 to 28 atoms): 10 to 278 s each on 4 vCPUs (AMD EPYC).", "PBE0-D3(BJ) relaxations and vibrations, in the DFT code (28 atoms): 503 s on 16 vCPUs (AMD EPYC).", "single points in four functionals, with PBE0's charges and bond orders, in the DFT code, 2 runs (28 to 30 atoms): 298 to 524 s each on 16 vCPUs (AMD EPYC).", "PBE0-D3(BJ) relaxations and vibrations, in the DFT code, 3 runs (2 to 16 atoms): 3 to 204 s each on 4 vCPUs (AMD EPYC).", "single points in four functionals, with PBE0's charges and bond orders, in the DFT code, 3 runs (2 to 16 atoms): 10 to 247 s each on 4 vCPUs (AMD EPYC).", "PBE0 single points without and with spin–orbit coupling, in the DFT code, 2 runs (28 to 30 atoms): 32 to 43 s each on 8 vCPUs (AMD EPYC).", "CCSD(T) in a triple-zeta basis, and MP2 in a quadruple-zeta one, in the DFT code, 2 runs (28 to 30 atoms): 53 to 63 s each on one H200.", "PBE0 single points without and with spin–orbit coupling, in the DFT code, 3 runs (2 to 16 atoms): 3 to 14 s each on 4 vCPUs (AMD EPYC).", "CCSD(T) in a triple-zeta basis, and MP2 in a quadruple-zeta one, in the DFT code (2 atoms): 3 s on 4 vCPUs (AMD EPYC).", "CCSD(T) in a triple-zeta basis, and MP2 in a quadruple-zeta one, in the DFT code, 2 runs (14 to 16 atoms): 42 to 92 s each on 16 vCPUs (AMD EPYC).", "search for the saddle point, with the learned potential OrbMol-v2 (30 atoms): 741 s on 4 vCPUs (AMD EPYC).", "PBE0-D3(BJ) saddle search and vibrations, in the DFT code (30 atoms): 737 s on 16 vCPUs (AMD EPYC)."]}